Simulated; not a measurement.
{"reaction": "[Ru(OH)₄(H₂O)₂] + C₂H₈O₇P₂ ⇌ [Ru(C₂H₅O₇P₂)(OH)(H₂O)₂] + 3 H₂O", "what": "Exchange of hydroxide, oxide or water for C₂H₈O₇P₂, to give Ru(IV) with 1 × 1-hydroxyethane-1,1-diphosphonate, at a net charge of 0", "ligand": {"name": "1-hydroxyethane-1,1-diphosphonate", "as_a_neutral_molecule": "C₂H₈O₇P₂", "SMILES_without_its_movable_protons,_and_with_its_donors_numbered": "[O-:1]P([O-:2])(=[O:3])C(C)([O-:7])P([O-:4])([O-:5])=[O:6]"}, "about": "An equilibrium in water at 25 °C and infinite dilution, of the sort that decides what wet etches, cleans and polishes dissolve and keep in solution. A complex here has one central atom, and is given in its lowest form found, with whatever number of bound waters that has. Ions and ligands are crossed to fill series, so many of these species would really precipitate, polymerise or react further, or form too slowly to be seen, and none of that is considered.", "series": ["Exchange of hydroxide, oxide or water for C₂H₈O₇P₂, to give M(IV) with 1 × 1-hydroxyethane-1,1-diphosphonate, at a net charge of 0", "Exchange of hydroxide, oxide or water for L, with a charge of 0, to give Ru(IV) with 1 × L, at a net charge of 0", "Exchange of hydroxide, oxide or water for C₂H₈O₇P₂, to give Ru(IV) with n × 1-hydroxyethane-1,1-diphosphonate, at a net charge of 0", "Exchange of hydroxide, oxide or water for C₂H₈O₇P₂, to give Ru(IV) with 1 × 1-hydroxyethane-1,1-diphosphonate, at a net charge of q"], "method": {"solvent": "There are two models of the water, both inside a continuum. The fuller one gives each solute 12 explicit outer waters, beyond any that are bound to its centre. The other has no outer waters. The continuum has no hydrogen bonds, and hydrates small or highly charged ions too weakly, so without outer waters a reaction that neutralises charge is often too favourable by many powers of ten.", "structures": "The learned potential OrbMol-v2, with a cheap continuum and corrections from DFT, searched the number of bound waters, the donors, the protons' places, the shape and the conformation. The lowest forms were then relaxed in B3LYP-D4 by PySCF, in C-PCM water with SMD's radii, with def2-SVP on H to F, def2-TZVP on heavier atoms (less the main groups' f functions), and diffuse functions on N, chalcogens and halogens. They were ranked by their free energy in ωB97M-V, the main method, less 8 kJ/mol for each bound water, which is our estimate of its gain from outer waters. The lowest was given outer waters, as were any close second and any likely form with one or two more bound waters, which may last only among outer ones. The lowest of those was then taken, by that method and the potential's vibrations, or by DFT's own where those were in doubt. It's used in every method. The model with no outer waters uses the form from which that cluster was begun, which needn't be its own lowest. Except under its clusters, a species is described below as it is with no outer waters.", "outer_waters": "The learned potential searched about 250 arrangements of the outer waters on that form, and B3LYP-D4 relaxed the whole of the likeliest cluster in which the solute keeps its protons and ligands. Its vibrations are from one-sided differences of DFT's forces, less the potential's estimate of their anharmonic error. A solute X has the chemical potential of X(H₂O)₁₂, less that of (H₂O)₁₂ at a twelfth of the liquid's concentration. One minimum so stands for the liquid's many arrangements. Bound waters may come off as it relaxes, which leaves more than 12 outer ones, and those further ones are subtracted at water's own chemical potential. The solute's conformation isn't searched again among the waters, so it may keep an inner hydrogen bond that they would really open. A free ligand, or an ion with only water's ligands, usually has the mean of two or three independent searches. Any CCSD(T) value with outer waters is ωB97M-V's, plus what CCSD(T) changes in the reaction without them, in which each proton is for this counted as H₃O⁺ less H₂O. There is none if a species has another form among the waters.", "free_energies": "All methods share the terms for nuclear motion: a rigid rotor with B3LYP-D4's unscaled harmonic vibrations, from differences of its forces, with Grimme's free-rotor entropy for modes under about 100 cm⁻¹. Small imaginary wavenumbers, which waters' nearly free turns often give, count as real. The terms include the spin's multiplicity and the symmetry number, which for a complex and its clusters is that of its donors on the nearest ideal polyhedron, halved if it's chiral and its ligand isn't. A linear complex has the whole molecule's, if that is larger. Other forms, conformers and orbital degeneracy aren't counted. Solutes are at 1 mol/L, and water is the pure liquid.", "open_forms": "Where one of the free ligand's lowest forms was closed by a hydrogen bond from an acidic OH, its open conformers were searched too, and the lowest was also given outer waters, unless it lay far higher.", "energies": "Final energies are single points by PySCF, in the def2-TZVPD basis with density fitting, in SMD's continuum of water at 25 °C, with SMD18's radii for Br and I and at least 2 Å for each metal. Elements past Kr have def2's scalar-relativistic core potentials, and there is no other relativity, no spin–orbit coupling and no counterpoise correction. The second continuum is C-PCM, with 1.2 times the van der Waals radii (1.32 Å for H, and at least 2.4 Å for metals) and no surface tensions. The values in a vacuum are on the same structures. There most ions with two or more negative charges don't bind their last electrons, which only the basis holds in. Open shells are unrestricted. Several fillings of the centre's open shell were tried where its levels lie close.", "water": "With outer waters, a water molecule's chemical potential is the step from (H₂O)₁₂ to (H₂O)₁₃, by the means of about 16 searches of each. Without them, it's that of one molecule in the continuum, at 55.34 mol/L.", "properties": "Charges, spins and Wiberg's bond orders are of ωB97M-V's orbitals in SMD, in intrinsic atomic orbitals that are built on the free atoms' Hartree–Fock orbitals. The frontier levels are that calculation's too, where the lowest empty one is often a diffuse state, and the dipole is about the centre of mass.", "tests": "Of 464 species that were searched again with twice the starts, 13 came out over 14 kJ/mol lower with outer waters, which is 2.5 powers of ten in a constant, and 13 as much higher. The largest fall was 25 kJ/mol. Of 925 searches of outer waters on ions that had several, 1 ended over 25 kJ/mol above their middle one, or the lower of two. Such a stray is left out, but wouldn't be noticed in a complex with a ligand, which nearly always has only one. In 189 reactions with no outer waters, ωB97M-V/def2-QZVPPD was 2.9 kJ/mol from the main method on average (4.2% of their free energies' mean size). In 189 reactions with no outer waters, ωB97M-V by Psi4 was 0.9 kJ/mol from the main method on average (1.3% of their free energies' mean size).", "runs": "The runs below include those on rival forms, whose warnings needn't apply to the forms that are used."}, "results": [{"model": "with 12 outer waters", "equation": "[Ru(OH)₄(H₂O)₂] + C₂H₈O₇P₂ ⇌ [Ru(C₂H₅O₇P₂)(OH)(H₂O)₂] + 3 H₂O", "known_error": "We found too few measured constants of this sort to check it. As a rough guide, this is the check of our binding constants. Against 553 binding constants that were measured, or follow from measured constants, ωB97M-V's values with 12 outer waters were 2.5 powers of ten off on average (50% of their mean size), with a mean error of +1.8.", "scatter": "Independent searches of one solute's outer waters scatter by about 6 kJ/mol, which here is a standard deviation of about 1.4 in the value.", "log₁₀ K of exchange": {"ωB97M-V": 9.5, "PBE0-D3(BJ)": 11.4, "r²SCAN-D4": 8.0}, "agreement": "The 3 methods agree in sign, and span 3.4, or 36% of ωB97M-V's value. They share the structures and the model of the water, whose errors aren't in that spread."}, {"model": "with no outer waters", "equation": "[Ru(OH)₄(H₂O)₂] + C₂H₈O₇P₂ ⇌ [Ru(C₂H₅O₇P₂)(OH)(H₂O)₂] + 3 H₂O", "known_error": "We found too few measured constants of this sort to check it. As a rough guide, this is the check of our binding constants. Against 553 binding constants that were measured, or follow from measured constants, ωB97M-V's values with no outer waters were 9.3 powers of ten off on average (185% of their mean size), with a mean error of +9.3.", "log₁₀ K of exchange": {"ωB97M-V": 17.6, "PBE0-D3(BJ)": 18.6, "r²SCAN-D4": 17.5, "LC-ωPBE-D3(BJ)": 19.2}, "agreement": "The 4 methods agree in sign, and span 1.7, or 10% of ωB97M-V's value. They share the structures and the model of the water, whose errors aren't in that spread.", "in_another_continuum": {"ωB97M-V in C-PCM": 17.3}}], "free_energy's_parts_kJ_per_mol": {"ωB97M-V energy in a vacuum": -1.5, "ωB97M-V SMD solvation": -63.6, "B3LYP-D4 nuclear motion, with spin and symmetry": -35.6, "total with no outer waters": -100.7, "ωB97M-V change to the model with outer waters": 46.7, "total with 12 outer waters": -54.0}, "species": [{"species": "[Ru(OH)₄(H₂O)₂]", "spin": "triplet", "spins_tried": ["triplet", "singlet"], "ωB97M-V_⟨S²⟩": 2.009, "coordination_number": 6, "shape": "octahedral", "opposite_each_other": ["H₂O and OH", "H₂O and OH", "OH and OH"], "bonds_to_the_centre": [{"donor": "OH", "B3LYP-D4_lengths_Å": [1.929, 1.934, 1.95, 1.952], "ωB97M-V_bond_orders": [0.72, 0.7, 0.64, 0.62]}, {"donor": "H₂O", "B3LYP-D4_lengths_Å": [2.162, 2.179], "ωB97M-V_bond_orders": [0.24, 0.23]}], "ωB97M-V_charges_e": {"Ru": 1.66, "OH, on average": -0.5, "H₂O, on average": 0.17}, "ωB97M-V_spin_on_the_centre": 1.62, "most_positive_proton": {"on": "O", "ωB97M-V_charge_e": 0.441, "B3LYP-D4_bond_length_Å": 0.972}, "ωB97M-V_levels_eV": {"highest filled": -9.593, "lowest empty": -0.676}, "ωB97M-V_dipole_D": 7.55, "ωB97M-V_SMD_solvation_energy_kJ_per_mol": -168.4, "B3LYP-D4_zero_point_energy_kJ_per_mol": 272.6, "symmetry_number": 2, "searched": {"relaxations by the learned potential": 660, "constitutions ranked by DFT": 35, "forms that DFT began to relax": 18}, "other_forms": [{"form": "[Ru(OH)₄(H₂O)]", "spin": "singlet", "shape": "trigonal bipyramidal", "donors": {"OH": 4, "H₂O": 1}, "free_energy_above_it_with_no_outer_waters_kJ_per_mol": {"ωB97M-V": -3.7, "PBE0-D3(BJ)": -0.7, "r²SCAN-D4": 13.5, "LC-ωPBE-D3(BJ)": 5.0}}, {"form": "[Ru(OH)₄(H₂O)₂]", "spin": "singlet", "shape": "octahedral", "donors": {"OH": 4, "H₂O": 2}, "free_energy_above_it_with_no_outer_waters_kJ_per_mol": {"ωB97M-V": 23.1, "PBE0-D3(BJ)": 33.4, "r²SCAN-D4": 35.5, "LC-ωPBE-D3(BJ)": 38.4}}], "forms_compared_with_outer_waters": {"about": "Each is from its own search, and as DFT left it. Their free energies are by ωB97M-V and the learned potential's vibrations, and are unsure by about 10 kJ/mol. ", "forms": [{"form": "[Ru(OH)₄(H₂O)₂]", "spin": "triplet", "shape": "octahedral", "donors": {"OH": 4, "H₂O": 2}, "free_energy_kJ_per_mol": 0}, {"form": "[Ru(OH)₄(H₂O)]", "spin": "singlet", "shape": "trigonal bipyramidal", "donors": {"OH": 4, "H₂O": 1}, "free_energy_kJ_per_mol": 35}]}, "its_clusters_with_outer_waters": [{"hydrogen_bonds_given_to_the_outer_waters": 7, "hydrogen_bonds_taken_from_them": 6, "ωB97M-V_charge_on_them_e": -0.02, "B3LYP-D4_bonds_to_the_centre_Å": {"OH": [1.943, 1.949, 1.969, 1.976], "H₂O": [2.1, 2.101]}, "ωB97M-V_chemical_potential_less_that_with_no_outer_waters_kJ_per_mol": -36.6}, {"hydrogen_bonds_given_to_the_outer_waters": 7, "hydrogen_bonds_taken_from_them": 7, "ωB97M-V_charge_on_them_e": -0.07, "B3LYP-D4_bonds_to_the_centre_Å": {"OH": [1.931, 1.963, 1.969, 1.979], "H₂O": [2.084, 2.101]}, "ωB97M-V_chemical_potential_less_that_with_no_outer_waters_kJ_per_mol": -42.4}]}, {"species": "C₂H₈O₇P₂", "spin": "singlet", "the_ligands'_movable_protons_are_on": {"phosphoryl O": 4, "alcohol O": 1}, "conformation": "closed by a hydrogen bond from an acidic OH to another of its oxygens", "most_positive_proton": {"on": "O", "ωB97M-V_charge_e": 0.451, "B3LYP-D4_bond_length_Å": 0.976}, "ωB97M-V_most_negative_donor's_charge_e": -1.05, "ωB97M-V_levels_eV": {"highest filled": -10.23, "lowest empty": 0.71}, "ωB97M-V_dipole_D": 6.48, "ωB97M-V_SMD_solvation_energy_kJ_per_mol": -87.7, "B3LYP-D4_zero_point_energy_kJ_per_mol": 336.8, "symmetry_number": 1, "searched": {"relaxations by the learned potential": 528, "constitutions ranked by DFT": 3, "forms that DFT began to relax": 8}, "other_forms": [{"form": "C₂H₈O₇P₂", "spin": "singlet", "the_ligands'_movable_protons_are_on": {"phosphoryl O": 4, "alcohol O": 1}, "free_energy_above_it_with_no_outer_waters_kJ_per_mol": {"ωB97M-V": 6.8, "PBE0-D3(BJ)": 8.3, "r²SCAN-D4": 8.7, "LC-ωPBE-D3(BJ)": 6.3}}], "its_clusters_with_outer_waters": [{"hydrogen_bonds_given_to_the_outer_waters": 4, "hydrogen_bonds_taken_from_them": 5, "ωB97M-V_charge_on_them_e": 0.27, "ωB97M-V_chemical_potential_less_that_with_no_outer_waters_kJ_per_mol": -46.1}, {"hydrogen_bonds_given_to_the_outer_waters": 4, "hydrogen_bonds_taken_from_them": 6, "ωB97M-V_charge_on_them_e": 0.22, "ωB97M-V_chemical_potential_less_that_with_no_outer_waters_kJ_per_mol": -39.7}, {"hydrogen_bonds_given_to_the_outer_waters": 5, "hydrogen_bonds_taken_from_them": 7, "ωB97M-V_charge_on_them_e": 0.28, "ωB97M-V_chemical_potential_less_that_with_no_outer_waters_kJ_per_mol": -45.6}]}, {"species": "[Ru(C₂H₅O₇P₂)(OH)(H₂O)₂]", "spin": "triplet", "spins_tried": ["triplet", "singlet"], "ωB97M-V_⟨S²⟩": 2.009, "coordination_number": 6, "shape": "octahedral", "opposite_each_other": ["H₂O and alcohol O of C₂H₅O₇P₂", "H₂O and phosphoryl O of C₂H₅O₇P₂", "OH and phosphoryl O of C₂H₅O₇P₂"], "bonds_to_the_centre": [{"donor": "alcohol O of C₂H₅O₇P₂", "B3LYP-D4_lengths_Å": [1.92], "ωB97M-V_bond_orders": [0.79]}, {"donor": "phosphoryl O of C₂H₅O₇P₂", "B3LYP-D4_lengths_Å": [2.001, 2.038], "ωB97M-V_bond_orders": [0.49, 0.42]}, {"donor": "OH", "B3LYP-D4_lengths_Å": [1.899], "ωB97M-V_bond_orders": [0.81]}, {"donor": "H₂O", "B3LYP-D4_lengths_Å": [2.091, 2.112], "ωB97M-V_bond_orders": [0.32, 0.28]}], "ωB97M-V_charges_e": {"Ru": 1.62, "C₂H₅O₇P₂": -1.66, "H₂O, on average": 0.21, "OH": -0.39}, "ωB97M-V_spin_on_the_centre": 1.54, "the_ligands'_movable_protons_are_on": {"phosphoryl O": 2}, "most_positive_proton": {"on": "O", "ωB97M-V_charge_e": 0.451, "B3LYP-D4_bond_length_Å": 0.975}, "ωB97M-V_levels_eV": {"highest filled": -9.6, "lowest empty": -1.772}, "ωB97M-V_dipole_D": 11.24, "ωB97M-V_SMD_solvation_energy_kJ_per_mol": -227.3, "B3LYP-D4_zero_point_energy_kJ_per_mol": 424.6, "symmetry_number": 0.5, "searched": {"relaxations by the learned potential": 616, "constitutions ranked by DFT": 64, "forms that DFT began to relax": 18}, "other_forms": [{"form": "[Ru(C₂H₆O₇P₂)(OH)₂(H₂O)₂]", "spin": "triplet", "shape": "octahedral", "donors": {"phosphoryl O of C₂H₆O₇P₂": 2, "OH": 2, "H₂O": 2}, "the_ligands'_movable_protons_are_on": {"phosphoryl O": 2, "alcohol O": 1}, "free_energy_above_it_with_no_outer_waters_kJ_per_mol": {"ωB97M-V": 9.9, "PBE0-D3(BJ)": 13.3, "r²SCAN-D4": 12.0, "LC-ωPBE-D3(BJ)": 11.6}}, {"form": "[Ru(C₂H₆O₇P₂)(OH)₂(H₂O)]", "spin": "singlet", "shape": "trigonal bipyramidal", "donors": {"phosphoryl O of C₂H₆O₇P₂": 1, "alcohol O of C₂H₆O₇P₂": 1, "OH": 2, "H₂O": 1}, "the_ligands'_movable_protons_are_on": {"phosphoryl O": 3}, "free_energy_above_it_with_no_outer_waters_kJ_per_mol": {"ωB97M-V": 27.9, "PBE0-D3(BJ)": 36.7, "r²SCAN-D4": 43.8, "LC-ωPBE-D3(BJ)": 42.2}}], "B3LYP-D4_harmonic_wavenumbers_cm⁻¹": "36 71 120 121 138 162 163 180 195 201 202 208 220 236 240 247 255 280 297 326 332 346 379 390 406 417 420 445 470 506 517 533 574 578 608 627 651 695 746 768 824 861 869 895 900 923 941 1021 1097 1109 1134 1169 1195 1230 1381 1425 1439 1586 1610 3043 3136 3139 3308 3696 3715 3733 3734 3770 3792", "B3LYP-D4_atoms_Å": "Ru 0.000 0.000 0.000; O -1.611 1.176 0.162; P -1.894 2.040 -1.099; O -3.238 1.881 -1.723; O -1.586 3.525 -0.627; C -0.525 1.495 -2.229; C -0.156 2.500 -3.305; O 0.582 1.205 -1.377; P -0.982 -0.199 -2.873; O -0.937 -0.979 -1.522; O -0.099 -0.704 -3.950; O -2.484 -0.133 -3.386; H -1.022 2.694 -3.956; H 0.666 2.106 -3.919; H 0.161 3.448 -2.847; O 1.680 -1.210 -0.290; O 0.887 0.897 1.419; O -0.707 -1.386 1.428; H -1.936 4.227 -1.204; H -3.039 0.492 -2.847; H 1.584 -2.138 -0.008; H 1.990 -1.235 -1.214; H 1.187 1.787 1.167; H -0.085 -2.071 1.729; H -1.536 -1.841 1.199", "forms_compared_with_outer_waters": {"about": "Each is from its own search, and as DFT left it. Their free energies are by ωB97M-V and the learned potential's vibrations, and are unsure by about 10 kJ/mol. ", "forms": [{"form": "[Ru(C₂H₅O₇P₂)(OH)(H₂O)₂]", "spin": "triplet", "shape": "octahedral", "donors": {"phosphoryl O of C₂H₅O₇P₂": 2, "alcohol O of C₂H₅O₇P₂": 1, "H₂O": 2, "OH": 1}, "the_ligands'_movable_protons_are_on": {"phosphoryl O": 2}, "free_energy_kJ_per_mol": 0}, {"form": "[Ru(C₂H₆O₇P₂)(OH)₂(H₂O)₂]", "spin": "triplet", "shape": "octahedral", "donors": {"phosphoryl O of C₂H₆O₇P₂": 2, "OH": 2, "H₂O": 2}, "the_ligands'_movable_protons_are_on": {"phosphoryl O": 2, "alcohol O": 1}, "free_energy_kJ_per_mol": 27}]}, "its_clusters_with_outer_waters": [{"hydrogen_bonds_given_to_the_outer_waters": 6, "hydrogen_bonds_taken_from_them": 6, "ωB97M-V_charge_on_them_e": 0.28, "B3LYP-D4_bonds_to_the_centre_Å": {"alcohol O of C₂H₅O₇P₂": [1.946], "phosphoryl O of C₂H₅O₇P₂": [2.021, 2.063], "OH": [1.892], "H₂O": [2.037, 2.08]}, "ωB97M-V_chemical_potential_less_that_with_no_outer_waters_kJ_per_mol": -63.7}], "the_first_cluster's_B3LYP-D4_atoms_Å": "Ru 0.000 0.000 0.000; O -1.666 1.112 0.269; P -2.088 1.931 -0.979; O -3.479 1.664 -1.477; O -1.823 3.434 -0.616; C -0.823 1.405 -2.229; C -0.617 2.393 -3.364; O 0.378 1.192 -1.492; P -1.254 -0.315 -2.776; O -1.043 -1.065 -1.426; O -0.436 -0.825 -3.911; O -2.792 -0.348 -3.164; H -1.554 2.540 -3.920; H 0.149 2.015 -4.055; H -0.289 3.362 -2.963; O 1.650 -1.127 -0.396; O 0.953 1.041 1.261; O -0.509 -1.340 1.506; H -2.222 4.166 -1.242; H -3.324 0.264 -2.587; H 1.711 -1.954 0.157; H 1.764 -1.375 -1.379; H 0.840 2.018 1.096; H 0.129 -2.094 1.591; H -1.433 -1.743 1.439; O 1.941 -1.737 -2.890; H 2.673 -1.151 -3.219; H 1.117 -1.426 -3.339; O 0.492 -5.012 -0.554; H 0.491 -5.967 -0.389; H 1.054 -4.872 -1.364; O 1.388 -3.218 1.219; H 1.094 -3.982 0.652; H 2.057 -3.554 1.833; O 3.003 1.918 -1.867; H 2.041 1.718 -1.821; H 3.330 1.680 -0.969; O -2.822 -2.544 1.280; H -3.549 -1.952 1.034; H -2.597 -3.042 0.448; O 1.970 -4.470 -2.750; H 2.890 -4.767 -2.681; H 2.023 -3.486 -2.836; O 3.843 0.033 -3.631; H 3.607 0.746 -2.978; H 4.747 -0.233 -3.405; O -4.375 3.385 -3.439; H -5.333 3.518 -3.379; H -4.161 2.703 -2.761; O 3.683 1.175 0.756; H 4.075 0.289 0.744; H 2.740 1.026 1.002; O 0.640 3.692 0.761; H 0.517 4.205 1.574; H -0.223 3.737 0.301; O -1.910 -3.661 -1.018; H -1.108 -4.202 -0.841; H -1.559 -2.777 -1.258; O -2.798 5.176 -2.175; H -3.325 5.834 -1.694; H -3.452 4.637 -2.698"}], "run_times": ["a search by a learned potential (OrbMol-v2, with a cheap continuum), with single points by B3LYP-D4 in C-PCM water in PySCF, 3 runs (3 to 18 atoms): 18 to 158 s each on 8 vCPUs (AMD EPYC).", "relaxation of the likeliest forms by B3LYP-D4 in C-PCM water, in PySCF, 5 runs (15 to 19 atoms): 127 to 1,032 s each on 8 vCPUs (AMD EPYC, Intel Xeon).", "a search by a learned potential (OrbMol-v2, with a cheap continuum), with single points and forces by B3LYP-D4 in C-PCM water in PySCF, 3 runs (15 atoms): 123 to 174 s each on 8 vCPUs (AMD EPYC, Intel Xeon).", "relaxation of the likeliest forms by B3LYP-D4 in C-PCM water, in PySCF, 2 runs (3 to 12 atoms): 17 to 244 s each on 4 vCPUs (AMD EPYC, Intel Xeon).", "vibrations by B3LYP-D4 in C-PCM water, in PySCF, 2 runs (3 to 12 atoms): 5 to 330 s each on 4 vCPUs (AMD EPYC).", "def2-TZVPD single points in PySCF, in four functionals in SMD water, and in ωB97M-V also in C-PCM and a vacuum, 14 runs (3 to 19 atoms): 11 to 693 s each on 4 vCPUs (AMD EPYC, Intel Xeon).", "vibrations by B3LYP-D4 in C-PCM water, in PySCF, 5 runs (15 to 25 atoms): 199 to 1,542 s each on 16 vCPUs (AMD EPYC, Intel Xeon).", "a search of outer waters by a learned potential (OrbMol-v2, with a cheap continuum), 12 runs (48 to 64 atoms): 419 to 1,323 s each on 32 vCPUs (AMD EPYC, Intel Xeon).", "relaxation with outer waters by B3LYP-D4 in C-PCM water, in PySCF, 10 runs (48 to 55 atoms): 647 to 1,527 s each on 16 vCPUs (AMD EPYC, Intel Xeon).", "def2-TZVPD single points in PySCF, in three functionals in SMD water, 4 runs (48 to 51 atoms): 1,107 to 1,469 s each on 16 vCPUs (AMD EPYC, Intel Xeon).", "vibrations with outer waters by B3LYP-D4 in C-PCM water, in PySCF, 21 runs (51 to 61 atoms): 1,481 to 4,999 s each on 32 vCPUs (AMD EPYC, Intel Xeon).", "a search by a learned potential (OrbMol-v2, with a cheap continuum), with single points by B3LYP-D4 in C-PCM water in PySCF (19 atoms): 160 s on 16 vCPUs (AMD EPYC).", "a search by a learned potential (OrbMol-v2, with a cheap continuum), with single points and forces by B3LYP-D4 in C-PCM water in PySCF, 3 runs (19 to 31 atoms): 192 to 3,025 s each on 16 vCPUs (AMD EPYC).", "def2-TZVPD single points in PySCF, in three functionals in SMD water, 8 runs (55 to 64 atoms): 689 to 2,154 s each on 32 vCPUs (AMD EPYC, Intel Xeon).", "relaxation of the likeliest forms by B3LYP-D4 in C-PCM water, in PySCF, 3 runs (25 to 31 atoms): 174 to 2,701 s each on 16 vCPUs (AMD EPYC, Intel Xeon).", "def2-TZVPD single points in PySCF, in four functionals in SMD water, and in ωB97M-V also in C-PCM and a vacuum, 7 runs (25 to 31 atoms): 1,166 to 2,121 s each on 8 vCPUs (AMD EPYC, Intel Xeon).", "vibrations by B3LYP-D4 in C-PCM water, in PySCF, 2 runs (25 to 28 atoms): 1,145 to 1,745 s each on 32 vCPUs (Intel Xeon).", "relaxation with outer waters by B3LYP-D4 in C-PCM water, in PySCF, 2 runs (61 to 64 atoms): 2,061 to 2,723 s each on 32 vCPUs (AMD EPYC, Intel Xeon)."]}